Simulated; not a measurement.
{"material": "amorphous SiO₂/largely crystalline HfO₂ with an oxide layer of 75% Sr and 25% Nd", "family": "dipole layers between amorphous silica and largely crystalline hafnia", "design": {"dopant": "Nd", "codopant": "Sr", "share": 75}, "added_cations_1e14_per_cm2": {"Nd": 1.81, "Sr": 5.44}, "method": "Learned potentials made this structure. NEP89 quenched the two films, and PET-MAD relaxed them, and then, with every mass set to 25 u, melted the middle of the stack at 5000 K, held it at 3200 K for 4.5 ps, cooled it to 1400 K in 9 ps and then to 100 K, and relaxed it. r²SCAN in our DFT code at 500 eV (PAW, Γ point, dipole correction) then relaxed it for up to 12 steps, towards 0.12 eV/Å. Atoms tagged 0 stayed where the potentials put them, and those tagged 2 moved as one body. The undoped stacks' and crystalline oxides' values were calculated beforehand in our DFT code, with the same PAW files. A threshold shift is the vacuum step of a blank, which is the same stack with a layer of HfO₂, less this stack's. The learned potential is poor for open 4f shells, so it melted La in place of Nd, and only the DFT relaxation tells the two apart. There Nd is trivalent, with its 4f electrons held in the core, so their levels are left out of the gap.", "check_against_measurements": "This method missed its check: for six elements, differences between mean shifts were 0.32 V off, where 0.25 was allowed and predicting no change gives 0.44. That supports a large change's direction, and not its size. The other quantities are unchecked. No measured shift was compared for Nd. Measured with Sr alone, in other stacks: the most negative of five caps of unknown dose (Kirsch et al., Applied Physics Letters, 2008), whose shifts were 0.25 to 0.6 V in size (Sivasubramani et al., VLSI Symposium 2007).", "limits": "There is no silicon channel, gate metal or fixed charge, and the layer was put at the interface by hand. The potentials have no explicit long-range electrostatics. PET-MAD's energies favour large dipoles more than r²SCAN's do, so it probably exaggerates differences between layers. The slab's free faces can set its gap. The melt's height is fixed by an assumed volume for each oxide, which the added thickness mostly repeats.", "note": "This is one small glass. Its step scatters from glass to glass by 0.6 to 1.2 V, depending on the layer, so only the mean of many is a prediction. A state's shares are as our DFT code divides it among the atoms, and another division would give other shares.", "caution": "Some of these results are doubtful; see the notes after them.", "zero_of_the_shifts": "The blank only adds HfO₂ to HfO₂, which should shift nothing, yet its vacuum step lies 0.26 ± 0.05 V from that of the stack with no layer, for an unknown cause. So the zero of these shifts is unsure by about that much, and those from the blank were mostly more negative than the measured ones.", "threshold_shift_of_all_cells_V": {"mean": -0.955, "standard_error": 0.083, "cells": 128, "mean_from_the_stack_with_no_layer": -0.69}, "r2SCAN": {"vacuum_step_hafnia_less_silica_eV": -0.915, "slab_gap_eV": 4.111, "highest_filled_state_shares": {"O": 0.95, "Si": 0.02, "Hf": 0.01, "Sr": 0.02, "Nd": 0.01}, "lowest_empty_state_shares": {"O": 0.39, "Si": 0.0, "Hf": 0.61, "Sr": 0.0, "Nd": 0.0}, "threshold_shift_V": -0.71, "largest_force_left_eV_per_angstrom": 0.374, "dopants": {"Nd": {"effective_coordination_number": 6.21, "oxygen_bond_angstrom": 2.438, "share_of_its_oxygens_on_Si": 0.33, "share_of_its_oxygens_on_Hf": 0.75}, "Sr": {"effective_coordination_number": 5.73, "oxygen_bond_angstrom": 2.519, "share_of_its_oxygens_on_Si": 0.61, "share_of_its_oxygens_on_Hf": 0.5}}, "Si_O_Si_bridges": 42, "oxygens_on_one_Si": 12, "O_O_bonds": 0}, "structure_from_the_learned_potentials": {"cell_angstrom": [10.5, 10.5, 29.0], "elements": "O Si O O O O O O O O O O O Si Si Si O O Si Si O O O O Si Si O Si Si O Si O Si O O O O Si O Si Si O O O Si O O O O O Si O O O O O O O Si O Si O Si O O Si Si Si Si O O O O Hf O O O Hf O O O Hf O O Hf O O Hf Hf O O Hf O O O O Hf O O O O Hf Hf O Hf O Hf Hf O Hf O O O Hf O O Hf O O Hf O O O Hf Hf O Hf O O O O Hf Hf O O Hf O O O O O Hf O O Sr Sr Sr O O Sr O O Sr O O Nd O Nd O O Sr", "tags": "10011000111011110011001000001110011011000111110101101001111000011100110012112122211122112221111112212122222121121222112122112111221221122111222111111111111111111", "positions_angstrom": [[3.052, 6.834, 10.706], [8.002, 7.991, 6.032], [7.133, 3.147, 7.403], [7.765, 6.662, 9.56], [2.876, 4.189, 10.446], [8.863, 3.274, 5.495], [6.727, 7.056, 5.645], [1.797, 2.548, 8.482], [4.07, 9.466, 10.997], [5.834, 6.204, 14.401], [0.743, 5.647, 10.908], [3.029, 1.208, 6.568], [10.152, 10.408, 12.032], [4.48, 10.226, 12.435], [7.898, 2.732, 14.58], [0.756, 7.129, 14.243], [7.755, 9.486, 5.37], [6.931, 1.698, 5.146], [5.965, 4.891, 15.304], [8.828, 0.432, 12.852], [6.109, 5.636, 7.778], [7.339, 0.576, 7.506], [0.32, 3.056, 10.426], [2.779, 5.827, 8.383], [5.842, 5.8, 6.191], [6.678, 1.872, 8.273], [9.803, 2.257, 7.95], [6.895, 0.259, 5.947], [4.839, 9.265, 9.548], [1.628, 7.052, 12.864], [1.553, 7.049, 11.282], [10.271, 7.116, 8.163], [10.006, 3.238, 6.632], [8.52, 2.002, 13.225], [6.444, 3.525, 14.335], [5.298, 10.439, 5.95], [6.955, 5.05, 16.54], [6.576, 0.772, 10.824], [10.113, 4.796, 7.078], [2.876, 5.554, 6.784], [8.895, 7.682, 8.821], [7.034, 2.007, 9.86], [7.701, 0.093, 11.729], [6.182, 10.127, 9.769], [10.46, 9.703, 10.579], [8.582, 10.055, 14.173], [8.03, 8.326, 7.616], [5.148, 5.412, 10.034], [1.516, 6.285, 6.199], [3.374, 0.387, 13.386], [1.363, 4.118, 11.14], [4.183, 9.732, 8.115], [5.311, 1.112, 11.812], [0.881, 2.665, 5.983], [4.234, 6.1, 6.06], [9.223, 8.854, 9.908], [1.048, 5.771, 15.114], [1.05, 8.507, 10.747], [3.512, 5.553, 9.836], [3.01, 3.944, 6.59], [10.464, 6.344, 6.739], [6.355, 4.455, 5.375], [4.367, 0.51, 7.153], [7.527, 1.565, 15.709], [0.385, 0.465, 9.614], [6.173, 6.392, 9.189], [2.219, 2.569, 6.902], [7.271, 3.165, 5.79], [0.406, 2.041, 9.158], [5.344, 7.772, 9.244], [9.401, 7.14, 5.733], [5.075, 1.674, 8.056], [2.21, 9.695, 18.216], [9.165, 10.059, 23.426], [3.905, 7.184, 20.199], [2.217, 7.204, 18.192], [5.664, 8.595, 22.033], [9.222, 5.774, 19.68], [2.165, 0.818, 21.846], [2.165, 3.344, 22.035], [7.415, 0.852, 23.802], [9.17, 0.153, 16.138], [9.496, 4.462, 18.062], [0.371, 7.201, 20.174], [7.414, 7.477, 22.323], [3.913, 6.103, 23.794], [4.119, 4.742, 19.179], [5.455, 0.913, 19.68], [2.165, 10.06, 23.428], [3.916, 8.911, 23.854], [9.163, 0.813, 21.843], [7.359, 8.297, 18.263], [0.435, 2.031, 20.198], [3.119, 2.178, 15.625], [5.892, 9.769, 18.503], [7.396, 7.318, 20.163], [9.272, 0.744, 19.753], [3.915, 0.853, 23.798], [2.165, 8.593, 22.035], [9.18, 7.157, 18.161], [5.665, 6.069, 21.841], [2.341, 5.751, 19.586], [3.914, 2.228, 22.327], [9.164, 3.338, 22.038], [5.665, 4.812, 23.423], [7.412, 3.663, 23.853], [3.913, 7.479, 22.325], [0.508, 3.252, 18.531], [7.414, 8.911, 23.85], [3.614, 3.111, 17.298], [7.389, 1.655, 20.054], [0.416, 3.66, 23.853], [10.448, 9.335, 16.819], [5.666, 10.062, 23.426], [9.166, 8.59, 22.035], [0.412, 6.101, 23.803], [0.466, 8.528, 18.591], [5.578, 7.165, 18.173], [9.168, 6.062, 21.842], [2.21, 0.645, 19.731], [2.159, 6.067, 21.844], [3.915, 3.662, 23.852], [7.374, 4.783, 19.675], [3.986, 8.593, 18.557], [0.414, 7.473, 22.328], [0.12, 1.068, 15.253], [5.711, 5.868, 19.746], [4.477, 4.438, 15.886], [0.415, 8.91, 23.854], [7.414, 6.104, 23.794], [9.668, 7.271, 14.041], [2.164, 4.811, 23.426], [7.414, 2.225, 22.328], [0.603, 4.684, 19.969], [5.196, 1.934, 17.887], [0.415, 2.225, 22.327], [5.664, 3.345, 22.032], [0.463, 10.009, 19.965], [3.836, 2.013, 20.237], [2.005, 4.408, 17.741], [5.667, 0.819, 21.846], [9.165, 4.81, 23.426], [0.412, 0.85, 23.798], [2.082, 1.869, 18.101], [3.964, 2.812, 13.287], [9.181, 5.905, 16.063], [7.481, 3.133, 17.833], [8.686, 9.635, 18.867], [5.519, 9.429, 13.391], [3.297, 6.658, 15.819], [1.708, 3.636, 12.62], [9.002, 3.716, 15.131], [7.417, 7.876, 13.474], [9.546, 1.634, 17.927], [7.492, 9.058, 16.344], [5.694, 10.336, 15.71], [4.103, 8.988, 16.517], [2.031, 10.358, 15.733], [1.626, 8.279, 14.996], [3.926, 10.012, 20.0], [0.812, 3.362, 14.743]]}, "structure_after_r2SCAN": {"cell_angstrom": [10.5, 10.5, 29.0], "elements": "O Si O O O O O O O O O O O Si Si Si O O Si Si O O O O Si Si O Si Si O Si O Si O O O O Si O Si Si O O O Si O O O O O Si O O O O O O O Si O Si O Si O O Si Si Si Si O O O O Hf O O O Hf O O O Hf O O Hf O O Hf Hf O O Hf O O O O Hf O O O O Hf Hf O Hf O Hf Hf O Hf O O O Hf O O Hf O O Hf O O O Hf Hf O Hf O O O O Hf Hf O O Hf O O O O O Hf O O Sr Sr Sr O O Sr O O Sr O O Nd O Nd O O Sr", "tags": "10011000111011110011001000001110011011000111110101101001111000011100110012112122211122112221111112212122222121121222112122112111221221122111222111111111111111111", "positions_angstrom": [[3.022, 6.835, 10.72], [8.002, 7.991, 6.032], [7.133, 3.147, 7.403], [7.757, 6.667, 9.548], [2.834, 4.201, 10.482], [8.863, 3.274, 5.495], [6.727, 7.056, 5.645], [1.797, 2.548, 8.482], [3.983, 9.497, 10.917], [5.728, 6.397, 14.006], [0.685, 5.688, 10.754], [3.029, 1.208, 6.568], [10.069, 10.6, 11.866], [4.233, 10.412, 12.294], [7.775, 3.042, 14.215], [0.555, 7.501, 14.035], [7.755, 9.486, 5.37], [6.931, 1.698, 5.146], [5.72, 5.063, 14.903], [8.788, 0.659, 12.704], [6.109, 5.636, 7.778], [7.339, 0.576, 7.506], [0.295, 3.046, 10.401], [2.779, 5.827, 8.383], [5.842, 5.8, 6.191], [6.678, 1.872, 8.273], [9.803, 2.257, 7.95], [6.895, 0.259, 5.947], [4.818, 9.263, 9.536], [1.559, 6.847, 12.855], [1.503, 7.037, 11.267], [10.271, 7.116, 8.163], [10.006, 3.238, 6.632], [8.392, 2.228, 12.903], [6.262, 3.72, 13.958], [5.298, 10.439, 5.95], [6.6, 5.183, 16.226], [6.505, 0.791, 10.799], [10.113, 4.796, 7.078], [2.876, 5.554, 6.784], [8.895, 7.682, 8.821], [7.04, 2.002, 9.85], [7.568, 0.091, 11.775], [6.166, 10.114, 9.762], [10.457, 9.738, 10.539], [8.66, 10.394, 14.093], [8.03, 8.326, 7.616], [5.124, 5.414, 10.032], [1.516, 6.285, 6.199], [2.996, 0.645, 12.972], [1.269, 4.17, 11.097], [4.183, 9.732, 8.115], [5.186, 1.206, 11.662], [0.881, 2.665, 5.983], [4.234, 6.1, 6.06], [9.228, 8.878, 9.874], [0.702, 6.41, 15.231], [1.012, 8.532, 10.843], [3.487, 5.553, 9.845], [3.01, 3.944, 6.59], [10.464, 6.344, 6.739], [6.355, 4.455, 5.375], [4.367, 0.51, 7.153], [7.493, 1.922, 15.415], [0.441, 0.437, 9.525], [6.164, 6.39, 9.192], [2.219, 2.569, 6.902], [7.271, 3.165, 5.79], [0.411, 2.026, 9.144], [5.33, 7.768, 9.257], [9.401, 7.14, 5.733], [5.075, 1.674, 8.056], [2.15, 9.991, 17.781], [9.1, 10.31, 22.993], [3.844, 7.422, 19.77], [2.219, 7.465, 17.748], [5.599, 8.846, 21.6], [9.181, 6.125, 19.251], [2.099, 1.069, 21.413], [2.1, 3.594, 21.602], [7.35, 1.103, 23.369], [9.196, 0.628, 15.942], [9.478, 4.869, 17.617], [0.37, 7.467, 19.716], [7.348, 7.728, 21.89], [3.848, 6.354, 23.361], [4.115, 4.995, 18.73], [5.378, 1.17, 19.3], [2.1, 10.311, 22.995], [3.851, 9.162, 23.421], [9.098, 1.064, 21.41], [7.272, 8.659, 17.797], [0.373, 2.261, 19.791], [3.585, 2.052, 15.42], [5.722, 10.082, 18.007], [7.341, 7.672, 19.73], [9.184, 1.022, 19.316], [3.85, 1.104, 23.365], [2.1, 8.844, 21.602], [9.116, 7.6, 17.774], [5.6, 6.32, 21.408], [2.307, 6.008, 19.147], [3.849, 2.479, 21.894], [9.099, 3.589, 21.605], [5.6, 5.063, 22.99], [7.346, 3.914, 23.42], [3.848, 7.73, 21.892], [0.45, 3.586, 18.171], [7.348, 9.162, 23.417], [3.637, 3.355, 16.984], [7.317, 1.945, 19.695], [0.351, 3.911, 23.42], [10.416, 9.652, 16.38], [5.6, 10.312, 22.993], [9.101, 8.841, 21.602], [0.347, 6.352, 23.37], [0.529, 8.692, 18.041], [5.532, 7.488, 17.764], [9.103, 6.313, 21.409], [2.106, 0.893, 19.297], [2.094, 6.318, 21.411], [3.85, 3.913, 23.42], [7.355, 5.132, 19.286], [3.909, 8.853, 18.101], [0.349, 7.724, 21.895], [0.139, 1.648, 15.162], [5.664, 6.178, 19.302], [4.147, 4.709, 15.327], [0.35, 9.16, 23.421], [7.349, 6.355, 23.361], [9.521, 7.609, 13.604], [2.099, 5.062, 22.993], [7.348, 2.476, 21.895], [0.538, 4.964, 19.61], [5.252, 2.261, 17.569], [0.35, 2.476, 21.894], [5.599, 3.596, 21.599], [0.26, 10.219, 19.375], [3.751, 2.271, 19.795], [1.97, 4.656, 17.363], [5.602, 1.07, 21.413], [9.1, 5.061, 22.994], [0.347, 1.101, 23.365], [2.037, 2.178, 17.71], [3.827, 2.99, 13.046], [8.742, 6.338, 15.651], [7.44, 3.449, 17.543], [8.312, 10.376, 17.962], [5.178, 9.702, 13.405], [3.412, 7.215, 14.895], [1.539, 3.801, 12.618], [8.817, 4.152, 14.653], [7.221, 8.322, 13.378], [9.524, 2.091, 17.613], [7.135, 8.984, 15.836], [5.568, 10.777, 15.627], [3.943, 9.295, 16.084], [1.967, 10.717, 15.319], [1.506, 8.768, 14.332], [3.83, 10.267, 19.582], [0.68, 4.016, 14.751]]}, "notes_on_the_results": {"known_limit": "Where our DFT code holds a lanthanide's 4f shell in the core, it uses pslibrary's PAW files with an added f projector. That projector was set by agreement with VASP, so a repeat in VASP isn't wholly independent. "}, "run_times": ["melt and quench of 2 cells with the learned potential PET-MAD, 64 runs (161 atoms): 1,930 to 5,712 s each on 4 vCPUs (AMD EPYC, Intel Xeon).", "r²SCAN relaxation in our DFT code, 128 runs (161 atoms): 146 to 1,354 s each on 16 vCPUs (AMD EPYC, Intel Xeon).", "HSE06 single point in our DFT code, 4 runs (161 atoms): 535 to 1,103 s each on 16 vCPUs (AMD EPYC, Intel Xeon)."]}